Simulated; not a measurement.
{"formula": "Cs3NiCl5", "space_group": "C2/m", "property": "relaxed structure and formation energy", "method": {"name": "r²SCAN+U+rVV10 (U = 2.4 eV on Ni)", "program": "dft", "known_error": "On oxides and halides with a U in our tests, it missed measured formation enthalpies by 0.03 eV per atom and volumes by 2% on average. Its competing phases and elements may have used any of our builds. Put on one zero, their energies agreed within 0.13 meV per atom in nine of ten, but about one magnetic run in fifty ended in another state."}, "notes": ["A learned potential took the relaxation's first steps, and DFT finished it. No distortion of lower symmetry was looked for, except any that an order of spins or orbitals brings, so the crystal may be unstable against one.", "The hull is built from a list of measured and predicted phases of these elements, in the same method. Most of those were relaxed by a learned potential and then loosely by DFT, which in a few left the potential's cell as it was.", "The energies of the metals with a U, and of O₂, F₂ and Cl₂, each have a shift that is fitted to measured formation enthalpies.", "A label such as Cs1 counts that element's sites, in the structure's order.", "The formation energy is relative to bcc Cs, Ni's fitted energy and Cl₂'s fitted energy.", "In our tests on five chlorides and bromides, the gap in r²SCAN with a U was up to 1.5 eV too narrow.", "r²SCAN+U+rVV10 can choose the wrong magnetic order, or give one to a crystal that really has none.", "With a U, an order of the d orbitals can distort a crystal far more than it really does."], "caution": "Some of these results are doubtful; see the notes after them.", "structure": {"cell": {"a": 12.862, "b": 12.797, "c": 9.584, "beta": 131.09}, "sites": [["Cs", "4g", 0, 0.162, 0], ["Cs", "4h", 0, 0.2531, 0.5], ["Cs", "4i", 0.3491, 0, 0.0204], ["Ni", "4i", 0.2336, 0, 0.4977], ["Cl", "4e", 0.25, 0.25, 0], ["Cl", "4i", 0.0004, 0, 0.3024], ["Cl", "4i", 0.2978, 0, 0.3276], ["Cl", "8j", 0.1603, 0.3601, 0.3145]], "relaxed_in": "r²SCAN+U+rVV10 (U = 2.4 eV on Ni)", "before_relaxation": {"source": "a measured one from the Crystallography Open Database", "space_group": "I4/mcm", "cell": {"a": 9.224, "c": 14.551}, "sites": [["Cs", "4a", 0, 0, 0.25], ["Cs", "8h", 0.1664, 0.6664, 0], ["Ni", "4b", 0, 0.5, 0.25], ["Cl", "4c", 0, 0, 0], ["Cl", "16l", 0.1374, 0.6374, 0.3428]]}}, "values": {"formation_energy_eV_per_atom": -1.861, "energy_above_hull_meV_per_atom": 50, "band_gap_eV": 2.71, "gap_is_direct": false, "least_direct_gap_eV": 2.74, "density_g_per_cm3": 3.55, "volume_Å3_per_atom": 33.03, "magnetic_order": "ferromagnetic", "kind_of_order_is_decided_in_this_method": false, "net_moment_μB_per_formula_unit": 2.0, "dimensions_of_bonding": 3, "is_polar": false, "nearest_neighbours_Å": {"Ni–Cl": 2.25, "Cs–Cl": 3.39}, "neighbours": {"Cs1 and Cs3": "8 Cl at 3.39 to 3.61 Å", "Cs2": "10 Cl at 3.61 to 3.76 Å", "Ni": "4 Cl (2 at 2.25 and 2 at 2.26 Å) [NiCl₄ tetrahedron, angles 105 to 116°]", "Cl1": "6 Cs (2 at 3.40, 2 at 3.41 and 2 at 3.61 Å)", "Cl2, Cl3 and Cl4": "1 Ni at 2.25 to 2.26 Å and 5 Cs at 3.39 to 3.76 Å"}, "lowest_mixture_of_other_formulas": [{"formula": "CsNiCl3", "space_group": "P6_3/mmc", "share_of_atoms": 0.556, "formation_energy_eV_per_atom": -1.611, "structure_is_from": "the Materials Project"}, {"formula": "CsCl", "space_group": "Pm-3m", "share_of_atoms": 0.444, "formation_energy_eV_per_atom": -2.285, "structure_is_from": "the Materials Project"}], "energy_above_that_mixture_meV_per_atom": 50}, "measured": ["Measured at an unlisted temperature, in space group I4/mcm: a = 9.224 Å and c = 14.551 Å (Sassmannshausen and Lutz, Acta Crystallographica C, 1998; COD 2007345). The relaxed volume is 4.0% smaller. The relaxed crystal is less symmetric than the measured one: its cell's shape differs by strains of up to 1.3%, and its atoms are displaced by up to 0.20 Å."], "notes_on_the_results": {"notes": ["The lowest orders that were compared lie within 1 meV per magnetic atom of each other, so in this method the crystal would order only below about 10 K, if at all, unless other pairs of spins couple more strongly.", "The crystal's relaxation began in space group I4/mcm with 18 atoms in the primitive cell, and didn't keep that symmetry.", "No other structure of this formula was found to lie lower.", "The magnetic order is undecided, since the lowest states are too close to rank with confidence.", "The gap depends on the order: in r²SCAN+U+rVV10 and on the same k-points, another state, with opposed spins and no net moment, has a gap that is 0.07 eV wider.", "Occupations of the d shells' natural orbitals, out of 1 for each spin, with U = 2.4 eV on Ni: Ni, majority 1.00 × 5 and minority 1.00 × 2, 0.99, 0.15, 0.14.", "The electrons with a U may settle in several states, and this is the lowest that a search found in this cell. The orbitals with a U have less symmetry than the starting structure, and the atoms were free to follow.", "The band gap is indirect, from Γ to the zone-boundary point k = (0, 0, 0.5). Both edges of the gap belong to the minority spin. The least direct gap within one spin lies at Γ. Here k is in the reciprocal axes of the conventional cell."]}, "run_times": {"relaxation_and_ground_state": ["The learned potential PET-OMat, first guess at the structure, which DFT may not use (18 atoms): 10 s on 4 vCPUs (AMD EPYC).", "r²SCAN+U+rVV10 single point (18 atoms, 16 k-points, spin-polarised): 71 s on 4 vCPUs (AMD EPYC).", "r²SCAN+U+rVV10 search for the lowest filling of the orbitals, 3 runs (18 atoms, 9 k-points, spin-polarised, light settings): 53 s to 15 min each on 4 vCPUs (AMD EPYC), summing to 19 min.", "r²SCAN+U+rVV10 single point, 4 runs (18 atoms): from 16 s (16 k-points, light settings) to 29 s (16 k-points, spin-polarised) on 4 vCPUs (AMD EPYC), summing to 85 s.", "r²SCAN+U+rVV10 single point, 18 runs (spin-polarised): from 9 s (18 atoms, 16 k-points, light settings) to 33 s (18 atoms, 4×4×4 k-mesh) on 16 vCPUs (AMD EPYC), summing to 5.0 min.", "r²SCAN+U+rVV10 relaxation, 2 runs (18 atoms, 16 k-points, spin-polarised, 5 steps): 22 s each on 16 vCPUs (AMD EPYC).", "r²SCAN+U+rVV10 single point with band energies, 2 runs (18 atoms, 4×4×4 k-mesh, spin-polarised): 25 s (bands at 30 k-points) and 41 s (bands at 67 k-points) on 16 vCPUs (AMD EPYC).", "Together these used 3.3 vCPU-hours."]}}